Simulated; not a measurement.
{"formula": "K4LiPu3O12", "space_group": "Im-3m", "property": "magnetic ground state among collinear orders", "method": {"name": "r²SCAN", "program": "dft", "known_error": "On compounds of Ce, Yb and the actinides in our tests, it told rightly whether a magnet has a net moment or is an antiferromagnet in 29 of 41, and gave moments to 30 of 43 that have no magnetic order."}, "notes": ["The moments are spins alone, and a site's is that within a sphere whose radius is about 0.4 of its atom's shortest bond.", "A label such as O1 counts that element's sites, in the structure's order.", "The values with spin–orbit coupling rest on a further run, with no atom moved and the spins started along c. All the others leave it out. A small change in an actinide's spin doesn't show that the coupling matters little.", "A partly filled 5f shell has several states in r²SCAN, and a calculation can end in one that is up to 0.1 eV per atom above the lowest, with another gap and another ranking of the magnetic orders.", "The moments on plutonium are the spins alone, without the orbital moment, which opposes the spin and is usually as large or larger. The real moments on plutonium, and their order, may be quite different, or they may vanish.", "r²SCAN puts the filled 5f levels of plutonium too high and the empty ones too low, so the real gap may be much wider than r²SCAN's, as it was by 1.5 to 2 eV in our tests of three dioxides.", "The ground state's two gaps alone don't show whether spin–orbit coupling has inverted the bands.", "With spin–orbit coupling a gap in r²SCAN is usually too narrow, unless the bands are inverted, so it needn't be nearer the real one than the gap without."], "caution": "Some of these results are doubtful; see the notes after them.", "structure": {"cell": {"a": 8.461}, "sites": [["K", "8c", 0.25, 0.25, 0.25], ["Li", "2a", 0, 0, 0], ["Pu", "6b", 0, 0.5, 0.5], ["O", "12d", 0.25, 0, 0.5], ["O", "12e", 0.2792, 0, 0]], "relaxed_in": "r²SCAN", "starting_structure": "a calculated one from the Alexandria database"}, "values": {"magnetic_order": "ferrimagnetic", "kind_of_order_is_decided_in_this_method": false, "net_moment_μB_per_formula_unit": 3.0, "magnetisation_T": 0.12, "site_moments_μB": {"Pu": [1.86, -1.01], "O1": [0.01, -0.1], "O2": [0.04, -0.1]}, "with_spin_orbit": {"sizes_of_spin_moments_μB": {"Pu": {"from": 0.94, "to": 1.71}}, "net_spin_moment_μB_per_formula_unit": 2.8}, "without_it_on_the_same_k_points": {"sizes_of_spin_moments_μB": {"Pu": {"from": 1.01, "to": 1.86}}, "net_spin_moment_μB_per_formula_unit": 3.0}, "list_of_orders_from_another_structure_or_filling": [{"order": "parallel spins", "energy_meV_per_magnetic_atom": 0}, {"order": "parallel spins with other moments on Pu", "energy_meV_per_magnetic_atom": 6.7}, {"order": "spins opposed in 1/6 of the Pu–Pu pairs at 4.23 Å and 1/3 at 5.98 Å", "energy_meV_per_magnetic_atom": 10.1}, {"order": "spins opposed in 1/3 of the Pu–Pu pairs at 4.23 Å and half at 5.98 Å", "energy_meV_per_magnetic_atom": 14.6}, {"order": "spins opposed in all of the Pu–Pu pairs at 4.23 Å and none at 5.98 Å", "energy_meV_per_magnetic_atom": 31}]}, "ground_state": {"method": "r²SCAN", "program": "dft", "energy_above_hull_meV_per_atom": 0}, "notes_on_the_results": {"notes": ["By their coarse meshes of k-points, the list's energies can be several meV off.", "The runs in the list of orders had another structure, spin state or filling of the orbitals than the ground state, so their energies don't measure the coupling of its spins.", "The magnetic order is undecided, since the lowest states are too close to rank with confidence. One of them has opposed spins and no net moment, and the values are for another. Spins are opposed in 2/3 of the Pu–Pu pairs at 4.23 Å and in 2/3 at 5.98 Å. The pairs that O bridges at over 140° are Pu–O–Pu at 4.23 Å (180°), 2/3 opposed.", "No state is clearly lower than this one, of those found from 15 collinear starts. The list's distances and energies, per Pu, are from rougher runs with fewer k-points, on the structure to which parallel spins first relaxed. The order that ends lowest has 2/3 at 4.23 Å and 2/3 at 5.98 Å opposed. With the two compared states relaxed and with the full k-points, this state lies 7.5 meV per Pu below parallel spins. The gap depends on the order: in r²SCAN and on the same k-points, another state, with opposed spins and no net moment, has a gap that is 0.23 eV wider. The list leaves out further states, from +21 up.", "Parallel spins gain 42 meV per Pu on leaving the crystal's symmetry, under which the electrons share a degenerate level's orbitals equally. That comes from filling some of those orbitals rather than others, together with the distortion, and mostly from the filling if the atoms hardly move. The comparison of the orders allows for it.", "Spin–orbit coupling, which the search of orders leaves out, splits an f shell's levels by itself, so the real crystal may gain nothing by distorting.", "In its magnetic order, a distortion shifts atoms by up to 0.06 Å, which is averaged out in the structure that is given. Before that averaging, 2/3 of Pu has 6 O (2 at 1.86, 2 at 2.11 and 2 at 2.18 Å) and 1/3 has 6 O (2 at 1.88 and 4 at 2.05 Å)."]}}